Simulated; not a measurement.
{"formula": "Ti4C3S", "space_group": "P6_3/mmc", "property": "electric field gradients and quadrupole couplings", "method": {"name": "r²SCAN", "program": "dft", "known_error": "In our tests on 74 crystals, 83 quadrupole couplings of various elements lay typically 10% from the measured ones, and within 25% four times in five, though small ones can be far off."}, "notes": ["The gradients are for atoms at rest. Vzz is the tensor's principal value of largest size. A coupling is the size of eQVzz/h, for the isotope's tabulated quadrupole moment Q (Stone, IAEA, INDC(NDS)-0833, 2021). A site's number counts its element's sites in the structure's order."], "caution": "Some of these results are doubtful; see the notes after them.", "values": {"sites": {"Ti1": {"Vzz_1e21_V_per_m2": 1.33, "asymmetry": 0.0, "Vzz_axis": "along c", "isotope": "49Ti", "quadrupole_coupling_size_MHz": 7.93, "highest_NQR_line_MHz": 1.7}, "Ti2": {"Vzz_1e21_V_per_m2": 0.38, "asymmetry": 0.0, "Vzz_axis": "along c", "isotope": "49Ti", "quadrupole_coupling_size_MHz": 2.28, "highest_NQR_line_MHz": 0.488}, "C1": {"Vzz_1e21_V_per_m2": 0.65, "asymmetry": 0.0}, "C2": {"Vzz_1e21_V_per_m2": 0.56, "asymmetry": 0.0}, "S": {"Vzz_1e21_V_per_m2": 2.83, "asymmetry": 0.0, "isotope": "33S", "quadrupole_coupling_size_MHz": 4.74, "highest_NQR_line_MHz": 2.37}}}, "structure": {"cell": {"a": 3.14, "c": 21.154}, "sites": [["Ti", "4e", 0, 0, 0.168], ["Ti", "4f", "1/3", "2/3", 0.0561], ["C", "2a", 0, 0, 0], ["C", "4f", "1/3", "2/3", 0.6182], ["S", "2c", "1/3", "2/3", 0.25]], "relaxed_in": "r²SCAN", "starting_structure": "a calculated one from the Open Quantum Materials Database"}, "ground_state": {"method": "r²SCAN", "program": "dft", "energy_above_hull_meV_per_atom": 11, "magnetic_order": "none"}, "notes_on_the_results": {"notes": ["At C1, C2 and S, a coarser mesh of k-points may change the gradient by up to a quarter, or by 0.04 × 10²¹ V/m² where it is small."]}, "run_times": {"this_property": ["r²SCAN single point with electric field gradients (16 atoms, 1,200 k-points): 7 s on 16 vCPUs (AMD EPYC).", "r²SCAN single point with electric field gradients (16 atoms, 768 k-points): 16 s on 4 vCPUs (AMD EPYC).", "Together these used 2.9 vCPU-minutes."]}}